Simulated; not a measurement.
{"formula": "K2MgGeTe4", "space_group": "I-42m", "property": "orbital make-up of the electronic states", "method": {"name": "r²SCAN+rVV10, with Löwdin's projections of the states", "program": "our DFT code", "known_error": "In our tests on 61 crystals, our DFT code and VASP agreed within 0.05 eV on a centre and 1 point on a share nine times in ten, but another choice of orbitals often changes a share by 10 to 60% of itself, and typically moves a centre by 0.1 eV, or by 0.3 for an early metal's d and 0.7 for a metal's p."}, "notes": ["Our DFT code projects the states on free atoms' orbitals, made orthogonal by Löwdin's method, and our own script averages over energy, so counts and shares are approximate.", "A shell's centre is the mean energy of the middle 80% of its filled states, over all its element's atoms, and its marks are the means around their 10% and 90% points. Its count includes its share of the bonds, so a formally empty shell has one too.", "Energies are from the valence-band top, and states are counted down to −17 eV. A shell may have gaps between its marks, so its centre is a mean and needn't be a level. Weight in a distant band can pull a mark far out, and the centre too.", "The shares of the highest filled and the lowest empty state are means over any states that are degenerate with them. Those within 0.3 eV can differ, since a flatter band nearby can outweigh that state.", "The rest of the states lies in shells that aren't named, such as most elements' outer s, or in no orbital, as between the atoms. Most metals' empty p shells aren't projected on, so their neighbours' counts and shares take in part of that weight.", "These states are calculated without spin–orbit coupling, which would split Te 5p.", "The remaining notes are on the crystal's structure and ground state.", "Without spin–orbit coupling, a narrow gap in r²SCAN+rVV10 of a compound of Sb, Te, Hg or Tl can be too wide as well as too narrow.", "With spin–orbit coupling a gap in r²SCAN+rVV10 is usually too narrow, so it needn't be nearer the real one than the gap without."], "structure": {"cell": {"a": 8.544, "c": 7.133}, "sites": [["K", "4c", 0, 0.5, 0], ["Mg", "2a", 0, 0, 0], ["Ge", "2b", 0, 0, 0.5], ["Te", "8i", 0.1695, 0.1695, 0.2725]], "relaxed_in": "r²SCAN+rVV10", "starting_structure": "a calculated one, made by putting other elements into a structure from the Materials Project or the Crystallography Open Database and relaxing it with the learned potential PET-OMat"}, "values": {"filled_shells": {"K 3p": {"electrons_per_atom": 6.0, "centre_eV": -13.72, "lower_mark_eV": -13.9, "upper_mark_eV": -13.6}, "Ge 4s": {"electrons_per_atom": 1.4, "centre_eV": -8.75, "lower_mark_eV": -11.7, "upper_mark_eV": -6.7}, "Ge 4p": {"electrons_per_atom": 2.5, "centre_eV": null, "lower_mark_eV": null, "upper_mark_eV": -1.8}, "Te 5s": {"electrons_per_atom": 1.8, "centre_eV": -10.12, "lower_mark_eV": -11.5, "upper_mark_eV": -6.7}, "Te 5p": {"electrons_per_atom": 4.8, "centre_eV": -1.52, "lower_mark_eV": -3.7, "upper_mark_eV": -0.4}}, "shares_within_0.3_eV_of_the_valence_band_top_percent": {"Te 5p": 96, "Ge 4p": 1, "the rest": 2}, "shares_within_0.3_eV_of_the_conduction_band_bottom_percent": {"Te 5p": 58, "Ge 4s": 28, "Ge 4p": 1, "the rest": 13}, "shares_of_the_highest_filled_state_percent": {"Te 5p": 97, "Ge 4p": 1, "Te 5s": 1, "the rest": 2}, "shares_of_the_lowest_empty_state_percent": {"Te 5p": 56, "Ge 4s": 30, "the rest": 14}}, "ground_state": {"method": "r²SCAN+rVV10", "program": "our DFT code", "energy_above_hull_meV_per_atom": 0, "magnetic_order": "none"}, "notes_on_the_results": {"notes": ["Part of Ge 4p lies far down, among the s bands, which pull its lower mark down to −10.3 eV, and can pull its centre too, which comes out at −4.24 eV, so neither is given as a value.", "The highest energy at which K 3p holds most of the states is −13.57 eV, and the next band begins 1.65 eV above that."]}, "run_times": {"this_property": ["Our DFT code, r²SCAN+rVV10 single point with density of states (8 atoms, 6×6×6 k-mesh, 10×10×10 k-mesh for the density of states): 33 s on 16 vCPUs (Intel Xeon)."]}}